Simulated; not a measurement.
{"formula": "ZrRhAu", "space_group": "P6_3/mmc", "property": "relaxed structure and formation energy", "method": {"name": "r²SCAN", "program": "our DFT code", "known_error": "On alloys and other crystals with few anions or none in our tests, it missed measured formation enthalpies by 0.05 eV per atom and volumes by 1.5% on average. Its competing phases and elements may have used any of our builds. Put on one zero, their energies agreed within 0.13 meV per atom in nine of ten, but about one magnetic run in fifty ended in another state."}, "notes": ["A learned potential took the relaxation's first steps, and DFT finished it. No distortion of lower symmetry was looked for, except any that an order of spins or orbitals brings, so the crystal may be unstable against one.", "The values with spin–orbit coupling rest on a further run, with no atom moved. All the others leave it out. In our tests on six compounds, our DFT code and VASP differed by 0.01 eV per atom on average in the coupling's effect on the formation energy.", "The hull is built from a list of measured and predicted phases of these elements, in the same method. Most of those were relaxed by a learned potential and then loosely by DFT, which in a few left the potential's cell as it was.", "In our tests the cohesive energies of 22 transition metals missed by 0.4 eV per atom on average, and a compound carries its elements' errors in proportion.", "The states at the Fermi level are averaged over about 0.1 eV.", "The formation energy is relative to ω-Zr (lower in r²SCAN than its usual form), fcc Rh and fcc Au.", "Our list of phases has no other structure of this formula, so none was compared."], "structure": {"cell": {"a": 4.698, "c": 5.455}, "sites": [["Zr", "2c", "1/3", "2/3", 0.25], ["Rh", "2d", "1/3", "2/3", 0.75], ["Au", "2a", 0, 0, 0]], "relaxed_in": "r²SCAN", "before_relaxation": {"source": "a calculated one from the Alexandria database", "space_group": "P6_3/mmc", "cell": {"a": 4.736, "c": 5.512}, "sites": [["Zr", "2c", "1/3", "2/3", 0.25], ["Rh", "2d", "1/3", "2/3", 0.75], ["Au", "2a", 0, 0, 0]]}}, "values": {"formation_energy_eV_per_atom": -0.674, "energy_above_hull_meV_per_atom": 88, "cohesive_energy_eV_per_atom": 5.53, "band_gap_eV": 0.0, "states_at_fermi_level_per_eV_per_atom": 0.56, "unenhanced_sommerfeld_coefficient_mJ_per_K2_per_mol_of_atoms": 1.33, "density_g_per_cm3": 12.46, "volume_Å3_per_atom": 17.38, "magnetic_order": "none", "formation_energy_with_spin_orbit_eV_per_atom": -0.689, "band_gap_with_spin_orbit_eV": 0.0, "states_at_fermi_level_with_spin_orbit_per_eV_per_atom": 0.57, "dimensions_of_bonding": 3, "is_polar": false, "nearest_neighbours_Å": {"Zr–Rh": 2.71, "Au–Au": 2.73}, "neighbours": {"Zr": "5 Rh (3 at 2.71 and 2 at 2.73 Å) and 6 Au at 3.04 Å", "Rh": "5 Zr (3 at 2.71 and 2 at 2.73 Å) and 6 Au at 3.04 Å", "Au": "2 Au at 2.73 Å (180° apart), 6 Zr at 3.04 Å and 6 Rh at 3.04 Å"}, "shortest_distances_of_other_pairs_Å": {"Zr–Zr": 3.85, "Rh–Rh": 3.85}, "lowest_mixture_of_other_formulas": [{"formula": "Zr2Rh3Au", "space_group": "P-3m1", "share_of_atoms": 0.5, "formation_energy_eV_per_atom": -0.814, "structure_is_by_analogy": true}, {"formula": "Zr2RhAu3", "space_group": "P4mm", "share_of_atoms": 0.5, "formation_energy_eV_per_atom": -0.711, "structure_is_from": "OQMD"}], "energy_above_that_mixture_meV_per_atom": 88}, "notes_on_the_results": {"notes": ["No lower state came from starting with parallel or opposed spins."]}, "run_times": {"relaxation_and_ground_state": ["The learned potential PET-MAD, first guess at the structure, which DFT may not use (6 atoms): 8 s on 4 vCPUs (AMD EPYC).", "Our DFT code, r²SCAN single point, 9 runs: from 7 s (6 atoms, 448 k-points, light settings) to 35 s (12 atoms, 256 k-points, spin-polarised, light settings) on 4 vCPUs (Intel Xeon), summing to 2.0 min.", "Our DFT code, r²SCAN single point, 3 runs (12 atoms, spin-polarised, light settings): from 5 s (224 k-points) to 18 s (256 k-points) on 16 vCPUs, summing to 35 s.", "Our DFT code, r²SCAN relaxation (6 atoms, 448 k-points, 5 steps): 12 s on 4 vCPUs (Intel Xeon).", "Our DFT code, r²SCAN single point with band energies (6 atoms, 567 k-points, bands at 176 k-points): 15 s on 4 vCPUs (Intel Xeon).", "Our DFT code, r²SCAN single point with density of states (6 atoms, 6×6×6 k-mesh, 12×12×12 k-mesh for the density of states): 15 s on 4 vCPUs (Intel Xeon).", "Our DFT code, r²SCAN+SOC single point with density of states (6 atoms, 6×6×6 k-mesh, 12×12×12 k-mesh for the density of states): 11 s on 16 vCPUs (Intel Xeon).", "Together these used 24 vCPU-minutes."]}}